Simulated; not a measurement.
{"molecule": "Rh(MeCp)(CO)2", "what": "How dicarbonyl(methylcyclopentadienyl)rhodium ionises, takes up an electron and breaks into ions, in the gas", "formula": "C8H7O2Rh", "ligands": {"MeCp": "methylcyclopentadienyl", "CO": "carbonyl"}, "about": "Each species is calculated as one molecule in vacuum, in its lowest form found. Molecules are chosen to fill series, and some have never been made.", "series": ["The ions of M(MeCp)(CO)2, in the gas", "The ions of Rh(CO)2X, in the gas", "The ions of Rh(MeCp)(CO)ₙ, in the gas", "Ions by the loss of MeCp from M(MeCp)(CO)2, in the gas", "Ions by the loss of X from Rh(CO)2X, in the gas", "Ions by the loss of MeCp from Rh(MeCp)(CO)ₙ, in the gas", "Ions by the loss of CO from M(MeCp)(CO)2, in the gas", "Ions by the loss of CO from Rh(CO)2X, in the gas"], "method": {"program": "PySCF 2.15.1, with density fitting. Our own code converges most of its orbitals, by direct minimisation, moves the atoms, and does some of its sums in a faster order.", "structures": "Relaxed in ωB97X-D3(BJ) and def2-TZVP (def2-SVP on C and H past 12 atoms), with core potentials beyond Kr, and with diffuse s and p functions for an anion. Differences of its forces gave the harmonic vibrations. Hirshfeld's charges and spins rest on spherical, spin-restricted Hartree–Fock atoms in their ground configurations, with fractional fillings.", "search": "A neutral's shapes, conformers and spins were searched with the learned potential OrbMol-v2, and then with DFT. Each ion was relaxed in its likely spins, first in def2-SVP, from the neutral's structure, from forms that the potential proposed and, with up to 8 atoms, from stretched and bent ones. It's the lowest form that any start reached, even if its bonds changed. Other isomers weren't searched for, and may lie lower.", "energies": "Differences of single points on those structures, with all electrons and scalar relativity (X2C), in x2c-TZVPPall with diffuse s, p and d functions (on H, x2c-TZVPall with a diffuse s). Each electronic state is the lowest found in ωB97X-D3(BJ), and the other methods start from it. Open shells are unrestricted, and so is a singlet where that was found to lower it. The main method is ωB97M-V, whose VV10 term is added after convergence, and B2GP-PLYP is a double hybrid. Each species has the spin that is lowest in ωB97M-V, unless all three other functionals put another lower. PBE0, and r²SCAN more so, tend to spread a hole or an extra electron too widely, which makes such ions too stable. An anion counts only if it holds its electron, in ωB97M-V and at its own structure, since the energy of one that doesn't depends on the basis.", "shared_terms": "Every method's value includes the same spin–orbit shift, from two-component X2C with Boettger's screening, in a split-valence basis, with 30% exact and 70% non-collinear Slater exchange, whose spin part is scaled where a transition metal's spin would otherwise change. In tests that scaling itself lowered a state by up to 0.14 eV (2% of an ionisation energy), and which states had it isn't recorded. The shift can also miss much of a degenerate level's lowering, which matters most in small radicals of heavy metals. Adiabatic values and thresholds are for 0 K, with the same unscaled zero-point energies. Vertical ones have none. An affinity is positive where the anion lies below the neutral.", "neutrals_whose_search_was_refined_in_PBE0-D3(BJ)_in_dft": ["Rh(MeCp)(CO)2", "Rh(CO)2", "MeCp", "Rh(MeCp)(CO)", "CO"]}, "checks_against_measurements": ["On 24 measured vertical ionisation energies of transition metals' compounds (d⁰ and d¹⁰ halides and oxides, metallocenes and two carbonyls), ωB97M-V is off by a mean of 0.22 eV (2.3%), which passes the limit of 5% that was set beforehand, as do its trends. It had no case like this one, so this counts as unchecked.", "On 23 measured adiabatic ionisation energies of transition metals' compounds (small oxides, carbonyls, Cp compounds and three monofluorides), ωB97M-V is off by a mean of 0.22 eV (2.9%), which passes the limit of 5% that was set beforehand, as do its trends. It had no case like this one, so this counts as unchecked.", "On 36 measured adiabatic electron affinities of transition metals' compounds (mostly oxides and carbonyls, with only two halides), ωB97M-V is off by a mean of 0.20 eV (9.8%), which passes the limit of 12% that was set beforehand, as do its trends. It had no case like this one, so this counts as unchecked.", "On 14 measured vertical detachment energies (two thirds of them of metal halides' closed-shell anions), ωB97M-V is off by a mean of 0.13 eV (2.7%), but that is too few to judge. It gave no value for 1 more. Its mean signed error is -2.0%, and its largest is 0.22 eV. Its differences between related molecules are 17% off, and 5 of the 5 that are clearly not zero have the right sign. The other methods' mean errors are PBE0-D3(BJ) 11.1% on 14, r²SCAN-D4 15.0% on 14, B2GP-PLYP-D3(BJ) 5.4% on 14, CCSD(T) 1.2% on 14.", "On 16 measured thresholds of dissociative ionisation (of halomethanes, three hydrides and three carbonyls), ωB97M-V is off by a mean of 0.25 eV (2.1%), which passes the limit of 3% that was set beforehand, as do its trends. It had no case like this one, so this counts as unchecked.", "Vertical affinities and the other thresholds have no check of their own."], "check_of_the_search": "120 of these molecules, of up to 25 atoms, were drawn at random and calculated again from other starts, with twice the search. Of 63 main-group ones, 59 kept their ionisation energies and adiabatic affinity within 0.05 eV (about 0.5% of an ionisation energy), and in 1 a value changed by over 0.2 eV or only one search found the ion. Of 57 with a transition metal, 54 kept their ionisation energies and adiabatic affinity within 0.05 eV (about 0.5% of an ionisation energy), and in none a value changed by over 0.2 eV or only one search found the ion.", "check_in_a_second_code": "Psi4 1.11 repeated ωB97M-V's single points for 56 small molecules drawn at random, from its own first guess and with no search for the electronic state. Of 99 adiabatic ionisation energies and affinities, 88 agree within 0.02 eV (about 0.2% of an ionisation energy, or 1% of an affinity), and 9 differ by over 0.1 eV. In 8 of those Psi4's total energies are the higher, as they would be if it stopped in a higher state. The median difference is 0.3 meV. ", "doubts": ["Some of these results are doubtful; see the notes after them."], "ionisation": {"vertical_ionisation_energy": {"eV": {"ωB97M-V": 7.49, "PBE0-D3(BJ)": 7.47, "r²SCAN-D4": 7.47, "B2GP-PLYP-D3(BJ)": 7.54}, "agreement": "They agree on its sign, and span 0.07 eV (1% of ωB97M-V's).", "of_which_eV": {"spin–orbit": 0.0}}, "adiabatic_ionisation_energy": {"eV": {"ωB97M-V": 7.1, "PBE0-D3(BJ)": 7.17, "r²SCAN-D4": 7.24, "B2GP-PLYP-D3(BJ)": 7.34}, "agreement": "They agree on its sign, and span 0.24 eV (3% of ωB97M-V's).", "of_which_eV": {"zero-point": 0.0, "spin–orbit": 0.0}}, "the_ion's_relaxation_from_the_neutral's_structure_in_ωB97M-V_eV": -0.39, "the_orbital_that_is_emptied_in_ωB97M-V": {"percent_on": {"C 2p": 59, "Rh 4d": 29, "O 2p": 9}, "rms_radius_Å": 2.1, "without_that_electron_it_is_a": "doublet"}}, "attachment": {"adiabatic_electron_affinity": {"eV": {"ωB97M-V": 0.43, "PBE0-D3(BJ)": 0.54, "r²SCAN-D4": 0.75, "B2GP-PLYP-D3(BJ)": 0.61}, "agreement": "They agree on its sign, and span 0.32 eV (74% of ωB97M-V's).", "of_which_eV": {"zero-point": 0.15, "spin–orbit": 0.0}}, "anion's_vertical_detachment_energy": {"eV": {"ωB97M-V": 1.24, "PBE0-D3(BJ)": 1.3, "r²SCAN-D4": 1.37, "B2GP-PLYP-D3(BJ)": 1.4}, "agreement": "They agree on its sign, and span 0.16 eV (13% of ωB97M-V's).", "of_which_eV": {"spin–orbit": 0.0}}, "the_extra_electron's_orbital_in_the_relaxed_anion_in_ωB97M-V": {"percent_on": {"C 2p": 40, "Rh 4d": 33, "C 2s": 12, "O 2p": 8, "beyond the free atoms' filled and partly filled shells": 6}, "rms_radius_Å": 2.2, "without_that_electron_it_is_a": "singlet"}, "notes": ["At the neutral's structure, Rh(MeCp)(CO)2⁻ isn't bound in these calculations, so no vertical affinity is given.", "With its dipole of 2.7 D in ωB97M-V, the neutral may hold an electron very weakly at its own structure, farther out than these bases reach."]}, "breaking": {"a_threshold_is": "The least energy that an electron has to bring, for two parts at rest in their lowest forms. An ion can appear later than that, since no barrier or rate of breaking is calculated, and attachment happens only at the molecule's resonances, which aren't calculated either. A negative threshold means that the step gives out energy. To break a bond into neutrals or an ion pair, an electron usually has to excite the molecule first, which can take several eV more than the energy given. Only the breaks that are listed were calculated, and another, such as one within a ligand or the loss of H2 or HX, may need less.", "breaks": [{"parts": [{"species": "Rh(CO)2", "name": "dicarbonylrhodium", "spins": {"Rh(CO)2": "doublet", "Rh(CO)2⁺": "singlet", "Rh(CO)2⁻": "singlet"}, "in_ωB97M-V_eV": {"adiabatic ionisation energy": 7.66, "adiabatic electron affinity": 1.82}}, {"species": "MeCp", "name": "methylcyclopentadienyl radical", "spins": {"MeCp": "doublet", "MeCp⁺": "triplet", "MeCp⁻": "singlet"}, "in_ωB97M-V_eV": {"adiabatic ionisation energy": 8.0, "adiabatic electron affinity": 1.6}}], "thresholds": [{"bond dissociation energy at 0 K": "Rh(MeCp)(CO)2 → Rh(CO)2 + MeCp", "eV": {"ωB97M-V": 3.69, "PBE0-D3(BJ)": 3.64, "r²SCAN-D4": 3.67, "B2GP-PLYP-D3(BJ)": 4.09}, "agreement": "They agree on its sign, and span 0.45 eV (12% of ωB97M-V's).", "of_which_eV": {"zero-point": -0.19, "spin–orbit": 0.0}}, {"dissociative ionisation": "e⁻ + Rh(MeCp)(CO)2 → Rh(CO)2⁺ + MeCp + 2 e⁻", "eV": {"ωB97M-V": 11.35, "PBE0-D3(BJ)": 11.5, "r²SCAN-D4": 11.68, "B2GP-PLYP-D3(BJ)": 12.07}, "agreement": "They agree on its sign, and span 0.72 eV (6% of ωB97M-V's).", "of_which_eV": {"zero-point": -0.14, "spin–orbit": 0.0}, "dissociation_energy_of_Rh(MeCp)(CO)2⁺_into_these_in_ωB97M-V_eV": 4.25}, {"dissociative ionisation": "e⁻ + Rh(MeCp)(CO)2 → Rh(CO)2 + MeCp⁺ + 2 e⁻", "eV": {"ωB97M-V": 11.69, "PBE0-D3(BJ)": 11.54, "r²SCAN-D4": 11.52, "B2GP-PLYP-D3(BJ)": 11.97}, "agreement": "They agree on its sign, and span 0.45 eV (4% of ωB97M-V's).", "of_which_eV": {"zero-point": -0.16, "spin–orbit": 0.0}, "dissociation_energy_of_Rh(MeCp)(CO)2⁺_into_these_in_ωB97M-V_eV": 4.59}, {"dissociative attachment": "e⁻ + Rh(MeCp)(CO)2 → Rh(CO)2⁻ + MeCp", "eV": {"ωB97M-V": 1.88, "PBE0-D3(BJ)": 1.63, "r²SCAN-D4": 1.45, "B2GP-PLYP-D3(BJ)": 1.56}, "agreement": "They agree on its sign, and span 0.43 eV (23% of ωB97M-V's).", "of_which_eV": {"zero-point": -0.19, "spin–orbit": 0.0}, "dissociation_energy_of_Rh(MeCp)(CO)2⁻_into_these_in_ωB97M-V_eV": 2.31}, {"dissociative attachment": "e⁻ + Rh(MeCp)(CO)2 → Rh(CO)2 + MeCp⁻", "eV": {"ωB97M-V": 2.09, "PBE0-D3(BJ)": 2.1, "r²SCAN-D4": 2.17, "B2GP-PLYP-D3(BJ)": 2.43}, "agreement": "They agree on its sign, and span 0.34 eV (16% of ωB97M-V's).", "of_which_eV": {"zero-point": -0.2, "spin–orbit": 0.0}, "dissociation_energy_of_Rh(MeCp)(CO)2⁻_into_these_in_ωB97M-V_eV": 2.52}, {"ion pair": "e⁻ + Rh(MeCp)(CO)2 → Rh(CO)2⁺ + MeCp⁻ + e⁻", "eV": {"ωB97M-V": 9.75, "PBE0-D3(BJ)": 9.95, "r²SCAN-D4": 10.18, "B2GP-PLYP-D3(BJ)": 10.41}, "agreement": "They agree on its sign, and span 0.66 eV (7% of ωB97M-V's).", "of_which_eV": {"zero-point": -0.16, "spin–orbit": 0.0}}]}, {"parts": [{"species": "Rh(MeCp)(CO)", "name": "carbonyl(methylcyclopentadienyl)rhodium", "spins": {"Rh(MeCp)(CO)": "singlet", "Rh(MeCp)(CO)⁺": "doublet", "Rh(MeCp)(CO)⁻": "doublet"}, "in_ωB97M-V_eV": {"adiabatic ionisation energy": 6.59, "adiabatic electron affinity": 1.36}}, {"species": "CO", "name": "carbon monoxide", "spins": {"CO": "singlet", "CO⁺": "doublet"}, "in_ωB97M-V_eV": {"adiabatic ionisation energy": 14.21}, "notes": ["No form of CO⁻ was found that holds its electron and lies less than 1 eV above CO, in ωB97X-D3(BJ) and without zero-point energy."]}], "thresholds": [{"bond dissociation energy at 0 K": "Rh(MeCp)(CO)2 → Rh(MeCp)(CO) + CO", "eV": {"ωB97M-V": 2.1, "PBE0-D3(BJ)": 2.4, "r²SCAN-D4": 2.56, "B2GP-PLYP-D3(BJ)": 2.47}, "agreement": "They agree on its sign, and span 0.46 eV (22% of ωB97M-V's).", "of_which_eV": {"zero-point": -0.13, "spin–orbit": -0.01}}, {"dissociative ionisation": "e⁻ + Rh(MeCp)(CO)2 → Rh(MeCp)(CO)⁺ + CO + 2 e⁻", "eV": {"ωB97M-V": 8.68, "PBE0-D3(BJ)": 9.0, "r²SCAN-D4": 9.2, "B2GP-PLYP-D3(BJ)": 9.22}, "agreement": "They agree on its sign, and span 0.54 eV (6% of ωB97M-V's).", "of_which_eV": {"zero-point": -0.1, "spin–orbit": -0.01}, "dissociation_energy_of_Rh(MeCp)(CO)2⁺_into_these_in_ωB97M-V_eV": 1.58}, {"dissociative ionisation": "e⁻ + Rh(MeCp)(CO)2 → Rh(MeCp)(CO) + CO⁺ + 2 e⁻", "eV": {"ωB97M-V": 16.31, "PBE0-D3(BJ)": 16.38, "r²SCAN-D4": 16.4, "B2GP-PLYP-D3(BJ)": 16.5}, "agreement": "They agree on its sign, and span 0.19 eV (1% of ωB97M-V's).", "of_which_eV": {"zero-point": -0.13, "spin–orbit": -0.01}, "dissociation_energy_of_Rh(MeCp)(CO)2⁺_into_these_in_ωB97M-V_eV": 9.21}, {"dissociative attachment": "e⁻ + Rh(MeCp)(CO)2 → Rh(MeCp)(CO)⁻ + CO", "eV": {"ωB97M-V": 0.73, "PBE0-D3(BJ)": 0.98, "r²SCAN-D4": 1.02, "B2GP-PLYP-D3(BJ)": 0.95}, "agreement": "They agree on its sign, and span 0.29 eV (40% of ωB97M-V's).", "of_which_eV": {"zero-point": -0.19, "spin–orbit": -0.01}, "dissociation_energy_of_Rh(MeCp)(CO)2⁻_into_these_in_ωB97M-V_eV": 1.16}, {"ion pair": "e⁻ + Rh(MeCp)(CO)2 → Rh(MeCp)(CO)⁻ + CO⁺ + e⁻", "eV": {"ωB97M-V": 14.95, "PBE0-D3(BJ)": 14.96, "r²SCAN-D4": 14.85, "B2GP-PLYP-D3(BJ)": 14.97}, "agreement": "They agree on its sign, and span 0.12 eV (1% of ωB97M-V's).", "of_which_eV": {"zero-point": -0.18, "spin–orbit": -0.01}}]}], "notes": ["In ωB97M-V the lowest dissociative ionisation here is e⁻ + Rh(MeCp)(CO)2 → Rh(MeCp)(CO)⁺ + CO + 2 e⁻, at 8.68 eV. It's the lowest in the other methods too.", "In ωB97M-V the lowest dissociative attachment here is e⁻ + Rh(MeCp)(CO)2 → Rh(MeCp)(CO)⁻ + CO, at 0.73 eV. It's the lowest in the other methods too."]}, "structures": [{"species": "Rh(MeCp)(CO)2", "spin": "singlet", "in_ωB97X-D3(BJ)": {"parts": [{"part": "Rh", "count": 1, "Hirshfeld_charge_e": 0.21}, {"part": "MeCp", "count": 1, "distances_Å": {"Rh–C": [2.223, 2.242, 2.27, 2.285, 2.288]}, "Hirshfeld_charge_e": -0.07}, {"part": "CO", "count": 2, "distances_Å": {"Rh–C": 1.863}, "Hirshfeld_charge_e": -0.07}], "angles_degrees": {"C–Rh–C": [91], "C–Rh–MeCp": [134, 135]}, "zero_point_energy_eV": 3.53, "atoms_Å": "Rh 0.000 0.000 0.000; C 0.825 -1.922 0.928; C 1.692 -0.798 1.200; C 3.146 -0.709 0.828; C 0.986 0.111 2.058; C -0.339 -0.371 2.185; C -0.431 -1.646 1.502; H 1.093 -2.801 0.342; H 3.766 -1.207 1.591; H 3.339 -1.200 -0.137; H 3.472 0.338 0.755; H 1.388 1.030 2.481; H -1.142 0.101 2.750; H -1.317 -2.277 1.454; C 0.889 0.593 -1.526; O 1.464 0.946 -2.451; C -1.629 0.653 -0.642; O -2.633 1.050 -1.022"}}, {"species": "Rh(MeCp)(CO)2⁺", "spin": "doublet", "⟨S²⟩_in_ωB97M-V": 0.75, "starts_relaxed": {"by the learned potential": 26, "by DFT": 3}, "in_ωB97X-D3(BJ)": {"parts": [{"part": "Rh", "count": 1, "Hirshfeld_charge_e": 0.37, "Hirshfeld_spin": 0.53}, {"part": "MeCp", "count": 1, "distances_Å": {"Rh–C": [2.181, 2.182, 2.226, 2.226, 2.26]}, "Hirshfeld_charge_e": 0.4, "Hirshfeld_spin": 0.36}, {"part": "CO", "count": 2, "distances_Å": {"Rh–C": 1.959}, "Hirshfeld_charge_e": 0.12, "Hirshfeld_spin": 0.06}], "angles_degrees": {"C–Rh–C": [96], "C–Rh–MeCp": [130]}, "zero_point_energy_eV": 3.53, "atoms_Å": "Rh 0.000 0.000 0.000; C -0.589 -1.127 1.772; C 0.410 -1.919 1.120; C 0.242 -3.299 0.575; C 1.580 -1.097 1.031; C 1.350 0.126 1.765; C 0.012 0.107 2.223; H -1.610 -1.448 1.984; H 0.515 -4.029 1.356; H -0.800 -3.493 0.286; H 0.897 -3.473 -0.290; H 2.524 -1.392 0.571; H 2.071 0.931 1.914; H -0.485 0.894 2.791; C 1.048 0.903 -1.386; O 1.691 1.439 -2.141; C -1.699 0.866 -0.440; O -2.685 1.377 -0.635"}}, {"species": "Rh(MeCp)(CO)2⁻", "spin": "doublet", "⟨S²⟩_in_ωB97M-V": 0.76, "starts_relaxed": {"by the learned potential": 22, "by DFT": 3}, "in_ωB97X-D3(BJ)": {"parts": [{"part": "Rh", "count": 1, "Hirshfeld_charge_e": 0.16, "Hirshfeld_spin": 0.45}, {"part": "MeCp", "count": 1, "distances_Å": {"Rh–C": [2.519, 2.519, 2.526, 2.529, 2.539]}, "Hirshfeld_charge_e": -0.58, "Hirshfeld_spin": 0.22}, {"part": "CO", "count": 1, "distances_Å": {"Rh–C": 1.842}, "Hirshfeld_charge_e": -0.29, "Hirshfeld_spin": 0.13}, {"part": "CO", "count": 1, "distances_Å": {"Rh–C": 1.857}, "Hirshfeld_charge_e": -0.3, "Hirshfeld_spin": 0.2}], "angles_degrees": {"C–Rh–C": [95], "C–Rh–MeCp": [130, 134]}, "zero_point_energy_eV": 3.378, "atoms_Å": "Rh 0.000 0.000 0.000; C 1.092 -1.200 1.940; C -0.113 -1.912 1.667; C -1.307 -2.015 2.575; C 0.013 -2.491 0.371; C 1.298 -2.155 -0.145; C 1.965 -1.356 0.826; H 1.303 -0.633 2.849; H -1.193 -2.821 3.322; H -1.470 -1.071 3.120; H -2.222 -2.220 1.995; H -0.746 -3.094 -0.131; H 1.690 -2.437 -1.123; H 2.959 -0.917 0.723; C 0.507 1.089 -1.397; O 0.634 1.896 -2.228; C -1.533 0.960 0.421; O -2.386 1.756 0.420"}}], "notes_on_the_results": {"doubts": ["ωB97M-V lies 0.32 eV outside the other functionals' range for e⁻ + Rh(MeCp)(CO)2 → Rh(MeCp)(CO)⁺ + CO + 2 e⁻ (and over 0.3 eV for 1 more threshold), so the main value is unsure. In smaller compounds of transition metals where it did so, CCSD(T) usually lay towards the others.", "The methods disagree on the spin of Rh(CO)2⁺: the triplet is lower in ωB97M-V, by up to 0.08 eV. The relaxed Rh(CO)2⁺ is taken as the singlet in every method.", "The methods disagree on the spin of MeCp⁺: the singlet is lower in ωB97M-V, by up to 0.04 eV. The relaxed MeCp⁺ is taken as the triplet in every method.", "The triplet of Rh(MeCp)(CO) lies too close to its singlet to be sure of its spin."]}, "run_times": ["ωB97X-D3(BJ) relaxations of a neutral species, with its vibrations, and its single points in four functionals and with spin–orbit coupling, and its ions at that structure, its Hartree–Fock orbitals and its dipole in small fields, in PySCF (18 atoms): 966 s on 16 vCPUs (AMD EPYC).", "search over the ions' shapes, conformers and spins, with the learned potential OrbMol-v2, 4 runs (5 to 18 atoms): 38 to 146 s each on 4 vCPUs (AMD EPYC).", "ωB97X-D3(BJ) relaxations of a cation, with its vibrations, and its single points in four functionals and with spin–orbit coupling, in PySCF (18 atoms): 1,561 s on 16 vCPUs (AMD EPYC).", "ωB97X-D3(BJ) relaxations of an anion, with its vibrations, and its single points in four functionals and with spin–orbit coupling, in PySCF (18 atoms): 1,736 s on 16 vCPUs (AMD EPYC).", "ωB97X-D3(BJ) relaxations of a neutral species, with its vibrations, and its single points in four functionals and with spin–orbit coupling, and its ions at that structure, its Hartree–Fock orbitals and its dipole in small fields, in PySCF, 3 runs (2 to 13 atoms): 21 to 1,090 s each on 4 vCPUs (AMD EPYC).", "ωB97X-D3(BJ) relaxations of a cation, with its vibrations, and its single points in four functionals and with spin–orbit coupling, in PySCF, 3 runs (2 to 13 atoms): 26 to 832 s each on 4 vCPUs (AMD EPYC).", "ωB97X-D3(BJ) relaxations of an anion, with its vibrations, and its single points in four functionals and with spin–orbit coupling, in PySCF, 2 runs (5 to 13 atoms): 534 to 536 s each on 4 vCPUs (AMD EPYC).", "ωB97X-D3(BJ) relaxations of a neutral species, with its vibrations, and its single points in four functionals and with spin–orbit coupling, and its ions at that structure, its Hartree–Fock orbitals and its dipole in small fields, in PySCF (16 atoms): 2,783 s on 8 vCPUs (Intel Xeon).", "ωB97X-D3(BJ) relaxations of a cation, with its vibrations, and its single points in four functionals and with spin–orbit coupling, in PySCF (16 atoms): 1,211 s on 8 vCPUs (Intel Xeon).", "ωB97X-D3(BJ) relaxations of an anion, with its vibrations, and its single points in four functionals and with spin–orbit coupling, in PySCF (16 atoms): 2,106 s on 8 vCPUs (Intel Xeon).", "ωB97X-D3(BJ) relaxations of an anion, in PySCF (2 atoms): 14 s on 4 vCPUs (AMD EPYC)."]}